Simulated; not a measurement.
{"formula": "Mg2Pd6Au", "space_group": "P4_2/mnm", "property": "electric field gradients and quadrupole couplings", "method": {"name": "r²SCAN", "program": "our DFT code", "known_error": "These runs use's own PAW data, which differ from the ground state's."}, "notes": ["The gradients are for atoms at rest. Vzz is the tensor's principal value of largest size. A coupling is the size of eQVzz/h, for the isotope's tabulated quadrupole moment Q (Stone, IAEA, INDC(NDS)-0833, 2021). A site's number counts its element's sites in the structure's order.", "Spin–orbit coupling is left out, which can move the gradients at and beside Au. In our tests it moved some heavy elements' by next to nothing, and Bi's in Bi₂Se₃ by over half."], "caution": "Some of these results are doubtful; see the notes after them.", "values": {"sites": {"Mg": {"Vzz_1e21_V_per_m2": 0.23, "asymmetry": 0.99, "isotope": "25Mg", "quadrupole_coupling_size_MHz": 1.11, "highest_NQR_line_MHz": 0.294}, "Pd1": {"Vzz_1e21_V_per_m2": 3.54, "asymmetry": 0.01, "isotope": "105Pd", "quadrupole_coupling_size_MHz": 56.4, "highest_NQR_line_MHz": 16.9}, "Pd2": {"Vzz_1e21_V_per_m2": 2.55, "asymmetry": 0.21, "isotope": "105Pd", "quadrupole_coupling_size_MHz": 40.7, "highest_NQR_line_MHz": 12.1}, "Au": {"Vzz_1e21_V_per_m2": -12.0, "asymmetry": 0.12, "Vzz_axis": "at right angles to c", "isotope": "197Au", "quadrupole_coupling_size_MHz": 159, "highest_NQR_line_MHz": 79.5}}}, "structure": {"cell": {"a": 8.31, "c": 4.029}, "sites": [["Mg", "4f", 0.3281, 0.3281, 0], ["Pd", "4g", 0.3363, 0.6637, 0], ["Pd", "8i", 0.0009, 0.6648, 0], ["Au", "2a", 0, 0, 0]], "relaxed_in": "r²SCAN", "starting_structure": "a calculated one from the Alexandria database"}, "ground_state": {"method": "r²SCAN", "program": "our DFT code", "energy_above_hull_meV_per_atom": 0, "magnetic_order": "none"}, "notes_on_the_results": {"notes": ["Among the atoms of Au, Vzz lies along 2 different directions.", "By Löwdin's projections in our DFT code, Au's d orbitals hold 9.76 electrons, and dxy + dx²−y² − (dxz + dyz)/2 − dz² is +0.02, with z along the axis of Vzz. These counts move charge from anions to cations, so they compare only between sites with like neighbours, and to about 0.03 electron. A positive imbalance makes Vzz more positive, but uneven p orbitals, which aren't counted, often outweigh it.", "The gradient at Pd1 and Pd2 is what is left of large parts that cancel. In our repeats of gradients over 0.3 × 10²¹ V/m² that passed our other checks, our DFT code's and VASP's sizes differed by over a quarter at 3 of 36 sites of Pd.", "The gradient at Au is less sure than the known error says. Those of linear gold(I) were 11 to 38% too small, and those of square-planar gold(III) up to 1.9 mm/s off, most of all where the measured one is near zero.", "At Mg, Pd1 and Pd2, a coarser mesh of k-points may change the gradient by up to a quarter, or by 0.04 × 10²¹ V/m² where it is small.", "Where the asymmetry is near 1, Vzz's sign and axis say little."]}, "run_times": {"this_property": ["Our DFT code, r²SCAN single point with electric field gradients (18 atoms, 704 k-points): 3.0 min on 4 vCPUs (Intel Xeon).", "Our DFT code, r²SCAN single point with electric field gradients on a coarser k-mesh as a check (18 atoms, 300 k-points): 40 s on 4 vCPUs (Intel Xeon).", "Our DFT code, r²SCAN single point (18 atoms, 300 k-points): 77 s on 4 vCPUs (Intel Xeon).", "Together these used 20 vCPU-minutes."]}}